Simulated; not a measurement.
{"formula": "Ta3Ru", "space_group": "P4/mmm", "property": "plasma frequency and Fermi velocity", "method": {"name": "r²SCAN", "program": "The DFT code and BoltzTraP2 26.3.1", "known_error": "In our tests on 28 metals, its plasma frequencies missed the measured ones by 13% in the median and were mostly too high, most of all in the magnets Fe and FeSn, at 1.7 and 2.6 times the measured."}, "notes": ["BoltzTraP2 interpolated the bands from 671 irreducible k-points. The sums over the Fermi surface are at 300 K, without spin–orbit coupling. The plasma frequency is Drude's, unscreened. All electrons are taken to have one mean free path λ, which isn't calculated. Correlations that make electrons heavier are left out."], "structure": {"cell": {"a": 3.201, "c": 6.559}, "sites": [["Ta", "1a", 0, 0, 0], ["Ta", "2h", 0.5, 0.5, 0.2575], ["Ru", "1b", 0, 0, 0.5]], "relaxed_in": "r²SCAN", "starting_structure": "a calculated one from the Alexandria database"}, "values": {"plasma_frequency_eV": 5.3, "rms_fermi_velocity_1e5_m_per_s": 7.26, "resistivity_times_mean_free_path_1e-16_ohm_m2": 13.6, "lowest_plasma_frequency_eV": 4.31, "highest_plasma_frequency_eV": 5.73, "resistivity_times_mean_free_path_along_best_axis_1e-16_ohm_m2": 11.7, "resistivity_times_mean_free_path_along_worst_axis_1e-16_ohm_m2": 19.8}, "ground_state": {"method": "r²SCAN", "program": "dft", "energy_above_hull_meV_per_atom": 0, "magnetic_order": "none"}, "notes_on_the_results": {"notes": ["The plasma frequency is 5.73 eV in the ab plane and 4.31 along c, with a root mean square of 5.30. On their own k-mesh, these sums have 0.34 states per eV and atom at the Fermi level.", "The resistivity times λ is 11.7 × 10⁻¹⁶ Ω m² in the ab plane and 19.8 along c, with a harmonic mean of 13.6."]}, "run_times": {"this_property": ["r²SCAN single point with band energies, 5 runs (4 atoms, 648 k-points): from 9 s (bands at 108 k-points) to 14 s (bands at 320 k-points) on 4 vCPUs (AMD EPYC), summing to 57 s.", "BoltzTraP2, band interpolation and Boltzmann transport, 3 runs (4 atoms): from 9 s (6 bands, 108 irreducible k-points) to 11 s (6 bands, 671 irreducible k-points) on 4 vCPUs (AMD EPYC), summing to 29 s.", "Together these used 5.7 vCPU-minutes."]}}